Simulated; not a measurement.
{"formula": "BaZn2Ge2", "space_group": "I4/mmm", "property": "orbital make-up of the electronic states", "method": {"name": "r²SCAN, with Löwdin's projections of the states", "program": "our DFT code", "known_error": "In our tests on 61 crystals, our DFT code and VASP agreed within 0.05 eV on a centre and 1 point on a share nine times in ten, but another choice of orbitals often changes a share by 10 to 60% of itself, and typically moves a centre by 0.1 eV, or by 0.3 for an early metal's d and 0.7 for a metal's p."}, "notes": ["Our DFT code projects the states on free atoms' orbitals, made orthogonal by Löwdin's method, and our own script averages over energy, so counts and shares are approximate.", "A shell's centre is the mean energy of the middle 80% of its filled states, over all its element's atoms, and its marks are the means around their 10% and 90% points. Its count includes its share of the bonds, so a formally empty shell has one too.", "In our tests against measurement (in arXiv:1505.05245 and arXiv:2007.11150), r²SCAN put the d states of Zn and Cd 1.6 to 3.2 eV too high.", "Energies are from the Fermi level, and states are counted down to −17 eV. A shell may have gaps between its marks, so its centre is a mean and needn't be a level. Weight in a distant band can pull a mark far out, and the centre too.", "Densities of states are of both spins, and are converged to about 5%, except beside narrow peaks and in dips. Those at the Fermi level are averaged over about 0.1 eV, so beside a steep edge they take in its tail.", "The rest of the states lies in shells that aren't named, such as most elements' outer s, or in no orbital, as between the atoms. Most metals' empty p shells aren't projected on, so their neighbours' counts and shares take in part of that weight.", "The empty d shell of Ba is projected on for the shares, and not for the counts.", "The d shell of Ba is wide enough to take in part of the neighbours' states, so its weight at the Fermi level can be too high.", "These states are calculated without spin–orbit coupling, which would split Ba 5p."], "caution": "The crystal's structure or ground state is in some doubt; see the notes after the results.", "structure": {"cell": {"a": 4.547, "c": 10.449}, "sites": [["Ba", "2a", 0, 0, 0], ["Zn", "4d", 0, 0.5, 0.25], ["Ge", "4e", 0, 0, 0.3763]], "relaxed_in": "r²SCAN", "starting_structure": "a calculated one from the Materials Project"}, "values": {"filled_shells": {"Ba 5p": {"electrons_per_atom": 6.0, "centre_eV": -13.85, "lower_mark_eV": -14.1, "upper_mark_eV": -12.7}, "Zn 3d": {"electrons_per_atom": 10.0, "centre_eV": -7.72, "lower_mark_eV": -8.0, "upper_mark_eV": -7.5}, "Ge 4s": {"electrons_per_atom": 1.6, "centre_eV": -8.76, "lower_mark_eV": -10.6, "upper_mark_eV": -3.8}, "Ge 4p": {"electrons_per_atom": 3.8, "centre_eV": -2.93, "lower_mark_eV": -7.0, "upper_mark_eV": -0.9}}, "states_at_the_fermi_level_per_eV_per_atom": 0.16, "mean_states_per_eV_per_atom_in_ranges_from_the_fermi_level": {"−1.5 to 0 eV": 0.3, "−0.3 to 0 eV": 0.18, "0 to 0.3 eV": 0.14, "0 to 1.5 eV": 0.33}, "shares_at_the_fermi_level_percent": {"Ge 4p": 52, "Ba 5d": 17, "Ge 4s": 3, "Zn 3d": 2, "the rest": 26}, "states_at_the_fermi_level_per_eV_per_atom_of_its_element": {"Ba 5d": 0.13, "Zn 3d": 0.007, "Ge 4s": 0.013, "Ge 4p": 0.2}}, "ground_state": {"method": "r²SCAN", "program": "our DFT code", "energy_above_hull_meV_per_atom": 0, "magnetic_order": "none"}, "notes_on_the_results": {"notes": ["Within 1.5 eV of the Fermi level the density of states, per eV and atom and averaged over about 0.1 eV, is highest (0.47) at +1.10 eV. Within 1.5 eV of the Fermi level it is lowest (0.13) at +0.15 eV.", "The remaining notes are on the crystal's structure and ground state.", "Learned potentials relaxed some other structures of this formula and put them higher, and DFT didn't calculate them, so one may still be lower."]}, "run_times": {"this_property": ["Our DFT code, r²SCAN single point with density of states, 2 runs (5 atoms, 9×9×9 k-mesh, 16×16×16 k-mesh for the density of states): 28 to 32 s each on 4 vCPUs (AMD EPYC).", "Of these, the runs added for the analysis of the shells (methods run: r²SCAN) used 2.1 vCPU-minutes.", "Of these, the runs added for the analysis of the Fermi level (methods run: r²SCAN) used 1.9 vCPU-minutes.", "A calculation may also rest on runs that weren't added for it."]}}